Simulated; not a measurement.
{"formula": "Ba3W2O9", "space_group": "R-3m", "property": "electronic permittivity and Born charges", "method": {"name": "HSE06 perturbation theory, with the ions held, on the structure from r²SCAN", "program": "dft", "known_error": "In our tests of HSE06 on 19 crystals without moments, the electronic permittivity was typically 2% from the measured one, and at worst 35% too low."}, "notes": ["Those differ slightly, which adds to the error of any difference between the runs, and can by itself fail a check.", "The indices and the reflectance, at normal incidence, hold well below the gap and above the vibrations, and the polarisability is by Clausius and Mossotti's relation. A single permittivity is a mean over directions, and the single index and the reflectance follow from the mean electronic permittivity. The principal indices are listed lowest first, and the birefringence is their spread.", "Tensors have x along a and y in the plane of a and b, and a Born tensor is that of the atom at its site's listed position, with a row for each direction of the field. An element's sites are numbered in the structure's order.", "The values leave out spin–orbit coupling.", "The remaining notes are on the crystal's structure and ground state.", "In a wide-gap oxide of Ti, V, Nb, Ta, Mo or W, the gap in r²SCAN is typically 0 to 15% below the measured edge of absorption, by our tests."], "caution": "Some of these results are doubtful; see the notes after them.", "values": {"electronic_permittivity": 4.26, "refractive_index": 2.06, "principal_refractive_indices": [1.979, 2.104, 2.104], "birefringence": 0.125, "reflectance_below_the_gap": 0.12, "electronic_polarisability_Å3_per_formula_unit": 24.7, "electronic_permittivity_tensor": [[4.42, 0, 0], [0, 4.42, 0], [0, 0, 3.92]], "born_charges_e": [{"site": "Ba1", "mean": 2.73, "tensor": [[3.16, 0, 0], [0, 3.16, 0], [0, 0, 1.86]]}, {"site": "Ba2", "mean": 3.04, "tensor": [[2.95, 0, 0], [0, 2.95, 0], [0, 0, 3.24]]}, {"site": "W", "mean": 6.92, "tensor": [[7.51, 0, 0], [0, 7.51, 0], [0, 0, 5.75]]}, {"site": "O1", "mean": -2.89, "tensor": [[-1.79, 0, 0], [0, -4.35, 1.84], [0, 1.37, -2.53]]}, {"site": "O2", "mean": -2.33, "tensor": [[-2.88, 0.7, 0.72], [0.7, -2.07, -0.42], [0.9, -0.52, -2.04]]}]}, "structure": {"cell": {"a": 5.742, "c": 20.9}, "sites": [["Ba", "3a", 0, 0, 0], ["Ba", "6c", 0, 0, 0.2122], ["W", "6c", 0, 0, 0.3944], ["O", "9e", 0.5, 0, 0], ["O", "18h", 0.1584, 0.8416, 0.5624]], "relaxed_in": "r²SCAN", "starting_structure": "a calculated one from the Open Quantum Materials Database"}, "ground_state": {"method": "r²SCAN", "program": "dft", "energy_above_hull_meV_per_atom": 0, "magnetic_order": "none"}, "notes_on_the_results": {"notes": ["The field's k-mesh was a little too coarse. So HSE06's response is corrected by two thirds of the change that r²SCAN shows from that mesh to a converged one, since HSE06's electronic permittivity changed by about that share in our tests. Uncorrected, the mean electronic permittivity is 4.20.", "The structure's stability wasn't tested in HSE06. In r²SCAN a vibration at Γ is imaginary, at 73i cm⁻¹."]}, "run_times": {"this_property": ["HSE06 single point (14 atoms, 16 k-points): 10 s on 16 vCPUs (AMD EPYC).", "HSE06 DFPT permittivity and Born charges with their ground state (14 atoms, 16 k-points): 3.0 min on 16 vCPUs (AMD EPYC).", "r²SCAN DFPT permittivity and Born charges with their ground state (14 atoms, 16 k-points): 43 s on 4 vCPUs (AMD EPYC).", "r²SCAN DFPT permittivity and Born charges with their ground state (14 atoms, 4×4×4 k-mesh, further k-points of its own for the field's response): 14 s on 16 vCPUs (AMD EPYC).", "Together these used 57 vCPU-minutes."]}}